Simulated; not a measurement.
{"formula": "NaAsSe2", "space_group": "Pbca", "property": "the band gap as a Kohn–Sham gap plus an explicit derivative discontinuity", "method": {"name": "the GLLB-SC potential, starting from the crystal as relaxed in r²SCAN+rVV10", "program": "GPAW 26.7.0", "run_in": "GLLB-SC", "in_general": "Kuisma and colleagues' potential (2010) models exact exchange, and jumps when an electron is added. It runs self-consistently on the ground state's structure, in any antiferromagnetic order, without spin–orbit coupling. Against measured gaps (Tran and Blaha's list, 2017), at measured cells, ours err by 0.35 eV without bias for 29 common s–p semiconductors. They average 0.8 eV too high for 19 wide-gap insulators, and 0.9 too low for four copper(I) compounds. GPAW gives the levels and the discontinuity, and our own scripts find the band edges. Any check in JDFTx uses pseudopotentials from an atomic solver of our own, since it can't read GPAW's files."}, "values": {"band_gap_in_GLLB-SC_in_eV": 1.9, "excess_of_the_least_direct_gap_over_the_band_gap_in_GLLB-SC_in_eV": 0}, "structure": {"cell": {"a": 5.81, "b": 24.042, "c": 11.817}, "sites": [["Na", "8c", 0.2171, 0.2509, 0.1239], ["Na", "8c", 0.2384, 0.4985, 0.6248], ["As", "8c", 0.2083, 0.6089, 0.8548], ["As", "8c", 0.242, 0.142, 0.3547], ["Se", "8c", 0.1643, 0.1253, 0.1518], ["Se", "8c", 0.2168, 0.238, 0.3737], ["Se", "8c", 0.2147, 0.1249, 0.6517], ["Se", "8c", 0.2384, 0.513, 0.8745]], "relaxed_in": "r²SCAN+rVV10", "starting_structure": "a measured one from the Crystallography Open Database"}, "notes_on_the_results": {"notes": ["Band gap in GLLB-SC, by GPAW, on the structure that r²SCAN+rVV10 gave: 1.90 eV, direct, at Γ.", "The Kohn–Sham levels lie 1.28 eV apart, and the derivative discontinuity raises the empty ones by 0.62 eV.", "Band gap in r²SCAN+rVV10 itself, by our DFT code in the ground state: 1.26 eV, direct, at Γ."]}, "run_times": {"this_calculation": ["GPAW, GLLB-SC ground state and band-edge search (64 atoms, 8 k-points): 5.1 h on 32 vCPUs (Intel Xeon)."]}}